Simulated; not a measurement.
{"formula": "Mg5PdZn2", "space_group": "I4/mcm", "property": "relaxed structure and formation energy", "method": {"name": "r²SCAN", "program": "dft", "known_error": "On alloys and other crystals with few anions or none in our tests, it missed measured formation enthalpies by 0.05 eV per atom and volumes by 1.5% on average. Its competing phases and elements may have used any of our builds. Put on one zero, their energies agreed within 0.13 meV per atom in nine of ten, but about one magnetic run in fifty ended in another state."}, "notes": ["A learned potential took the relaxation's first steps, and DFT finished it. No distortion of lower symmetry was looked for, except any that an order of spins or orbitals brings, so the crystal may be unstable against one.", "The hull is built from a list of measured and predicted phases of these elements, in the same method. Most of those were relaxed by a learned potential and then loosely by DFT, which in a few left the potential's cell as it was.", "In our tests the cohesive energies of 22 transition metals missed by 0.4 eV per atom on average, and a compound carries its elements' errors in proportion.", "The states at the Fermi level are averaged over about 0.1 eV.", "A label such as Mg1 counts that element's sites, in the structure's order.", "The formation energy is relative to hcp Mg, fcc Pd (ferromagnetic in r²SCAN, unlike the real metal; the moments lower that metal by about 10 meV per Pd atom) and hcp Zn.", "Our list of phases has no other structure of this formula, so none was compared."], "structure": {"cell": {"a": 6.949, "c": 12.323}, "sites": [["Mg", "4c", 0, 0, 0], ["Mg", "16l", 0.17, 0.67, 0.1529], ["Pd", "4a", 0, 0, 0.25], ["Zn", "8h", 0.3746, 0.8746, 0]], "relaxed_in": "r²SCAN", "before_relaxation": {"source": "a calculated one from the Alexandria database", "space_group": "I4/mcm", "cell": {"a": 7.046, "c": 12.274}, "sites": [["Mg", "4c", 0, 0, 0], ["Mg", "16l", 0.1685, 0.6685, 0.1537], ["Pd", "4a", 0, 0, 0.25], ["Zn", "8h", 0.3727, 0.8727, 0]]}}, "values": {"formation_energy_eV_per_atom": -0.212, "energy_above_hull_meV_per_atom": 67, "cohesive_energy_eV_per_atom": 2.16, "band_gap_eV": 0.0, "states_at_fermi_level_per_eV_per_atom": 0.35, "unenhanced_sommerfeld_coefficient_mJ_per_K2_per_mol_of_atoms": 0.82, "density_g_per_cm3": 4.0, "volume_Å3_per_atom": 18.6, "magnetic_order": "none", "dimensions_of_bonding": 3, "is_polar": false, "nearest_neighbours_Å": {"Zn–Zn": 2.47, "Mg–Zn": 2.74, "Mg–Pd": 2.84}, "neighbours": {"Mg1": "4 Zn at 2.74 Å, 2 Pd at 3.08 Å and 8 Mg at 3.19 Å", "Mg2": "3 Zn (1 at 2.75 and 2 at 2.80 Å), 2 Pd at 2.84 Å and 6 Mg at 2.86 to 3.36 Å", "Pd": "10 Mg (8 at 2.84 and 2 at 3.08 Å)", "Zn": "1 Zn at 2.47 Å and 8 Mg (2 at 2.74, 2 at 2.75 and 4 at 2.80 Å)"}, "lowest_mixture_of_other_formulas": [{"formula": "Mg8PdZn3", "space_group": "P2", "share_of_atoms": 0.5, "formation_energy_eV_per_atom": -0.208, "structure_is_by_analogy": true}, {"formula": "Mg4PdZn", "space_group": "I422", "share_of_atoms": 0.375, "formation_energy_eV_per_atom": -0.331, "structure_is_from": "Alexandria"}, {"formula": "Mg2PdZn3", "space_group": "R-3m", "share_of_atoms": 0.125, "formation_energy_eV_per_atom": -0.409, "structure_is_from": "Alexandria"}], "energy_above_that_mixture_meV_per_atom": 67}, "notes_on_the_results": {"notes": ["No lower state came from starting with parallel spins."]}, "run_times": {"relaxation_and_ground_state": ["The learned potential PET-MAD, first guess at the structure, which DFT may not use (16 atoms): 14 s on 4 vCPUs (AMD EPYC).", "r²SCAN single point, 5 runs (16 atoms): from 15 s (32 k-points, spin-polarised) to 38 s (288 k-points) on 4 vCPUs, summing to 2.2 min.", "r²SCAN relaxation (16 atoms, 147 k-points, 6 steps): 9 s on 16 vCPUs (AMD EPYC).", "r²SCAN single point with band energies (16 atoms, 144 k-points, bands at 90 k-points): 14 s on 16 vCPUs (AMD EPYC).", "Together these used 16 vCPU-minutes."]}}